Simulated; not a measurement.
{"title": "The residual resistivity of amorphous Ir65P35", "composition, at.%": {"Ir": 65.0, "P": 35.0}, "series": ["The residual resistivity of amorphous Ir–P"], "method": "The Kubo–Greenwood formula, summed by our own script on the levels and velocities of plane-wave PAW DFT in VASP 6.6.1, in r²SCAN, PBEsol and LDA, all on structures that PBEsol relaxed at 400 eV on 2×2×2 k-points. Each method has one self-consistent run on each cell, on 8 other inequivalent k-points, at 400 eV, with a Gaussian smearing of 0.1 eV and the PBE PAW datasets P and Ir. The runs have no spin, and no moments were tried. A periodic cell conducts perfectly by itself, so each one's conductivity, as a mean over directions, was summed with an added scattering rate η of 0.1 to 0.5 eV (a Lorentzian's half width), and fitted to 1/(ρ + aη) + cη. The result is the cells' mean ρ, and the extrapolation is our own. The atoms are at rest, so it leaves out phonons, as well as grain boundaries, surfaces, spin–orbit coupling and localisation beyond the cell.", "structures found by": "Three glasses of 140 atoms in a cube were quenched on the learned potential PET-MAD-XS, which has no spin, with every mass set to 40 u. Each random packing was held at 4200 K for 4 ps, cooled to 1260 K at a fixed volume, in 20 ps, and then further at zero pressure. The learned potential PET-MAD relaxed its atoms, and PBEsol then relaxed those and its volume. That is a far faster quench than any real one, and a deposited film may be less dense, differently ordered, partly crystalline or of several phases.", "our tests": "We haven't tested the size of the glass's cell, or the speed of its quench.", "lab check": "This method missed its lab check on glasses. r²SCAN (or PBEsol, for one with moments) was off by a factor of 1.5 on average, where our limit for passing is 1.35, against the measured resistivities of 14 amorphous alloys of transition metals with Si, Al or N. It was too low for 12 of them, and sevenfold too low for the richest in Si. It also put two of Ti with Si in the wrong order, among three pairs that differ only in composition. All were of two elements, only one had N, and none had Cu, Ru, Rh, Ir, B, C, O or two transition metals.", "results": {"r²SCAN": {"the residual resistivity, in µΩ·cm": 200, "the same from each cell alone, µΩ·cm": [196, 207, 197], "the same from η of 0.2 to 0.6 eV, µΩ·cm": 199, "states at the Fermi level, per eV and atom": 0.53}, "PBEsol": {"the residual resistivity, in µΩ·cm": 192, "the same from each cell alone, µΩ·cm": [188, 198, 191], "the same from η of 0.2 to 0.6 eV, µΩ·cm": 192, "states at the Fermi level, per eV and atom": 0.58}, "LDA": {"the residual resistivity, in µΩ·cm": 190, "the same from each cell alone, µΩ·cm": [186, 196, 188], "the same from η of 0.2 to 0.6 eV, µΩ·cm": 189, "states at the Fermi level, per eV and atom": 0.58}}, "the methods' range, as % of their mean": 5, "each element's rough share of the states at the Fermi level within the atoms' spheres, in r²SCAN, %": {"Ir": 94, "P": 6}, "the relaxed cells, in PBEsol": {"density, g/cm³": 14.9, "shortest and typical distance from an atom of the first element to the nearest of the second, Å": {"P–P": [2.17, 3.08], "P–Ir": [2.2, 2.26], "Ir–Ir": [2.55, 2.66]}}, "the first cell": {"vectors, Å": [[12.854, 0.0, 0.0], [0.0, 12.854, 0.0], [0.0, 0.0, 12.854]], "atoms, Å": [["P", 10.02, 1.96, 9.96], ["P", 11.18, 9.1, 10.95], ["P", 1.62, 0.33, 5.7], ["P", 5.02, 12.75, 4.07], ["P", 0.91, 4.64, 11.1], ["P", 11.14, 6.82, 4.19], ["P", 3.18, 10.1, 0.91], ["P", 8.83, 0.81, 6.73], ["P", 10.54, 9.11, 1.98], ["P", 4.74, 6.66, 1.03], ["P", 12.49, 11.84, 8.17], ["P", 0.87, 5.42, 1.73], ["P", 9.7, 4.07, 3.27], ["P", 1.97, 6.72, 4.96], ["P", 8.15, 7.95, 8.72], ["P", 7.2, 0.73, 10.33], ["P", 1.06, 7.62, 8.32], ["P", 11.63, 2.39, 6.64], ["P", 4.47, 1.46, 8.26], ["P", 2.34, 1.9, 12.36], ["P", 6.67, 11.15, 8.73], ["P", 4.82, 4.6, 9.93], ["P", 7.75, 4.27, 0.31], ["P", 1.64, 1.4, 9.5], ["P", 1.82, 8.95, 11.23], ["P", 3.78, 11.95, 11.25], ["P", 6.42, 12.6, 0.92], ["P", 11.26, 2.78, 0.15], ["P", 0.36, 9.78, 5.44], ["P", 5.18, 7.62, 6.61], ["P", 7.72, 7.0, 3.72], ["P", 3.24, 10.46, 7.4], ["P", 2.81, 4.98, 7.84], ["P", 4.7, 5.38, 3.8], ["P", 8.07, 5.64, 5.95], ["P", 6.82, 9.5, 1.77], ["P", 0.62, 11.68, 12.07], ["P", 4.93, 8.17, 10.34], ["P", 3.34, 9.97, 3.83], ["P", 12.46, 11.41, 2.46], ["P", 10.25, 4.99, 11.19], ["P", 10.02, 7.04, 1.21], ["P", 5.75, 3.31, 5.54], ["P", 8.18, 8.05, 11.84], ["P", 8.3, 12.08, 4.08], ["P", 7.75, 4.22, 8.66], ["P", 10.57, 6.94, 7.54], ["P", 12.17, 4.34, 8.44], ["P", 0.69, 8.41, 1.31], ["Ir", 7.16, 8.9, 6.59], ["Ir", 6.15, 2.55, 9.54], ["Ir", 6.98, 9.2, 10.27], ["Ir", 12.05, 5.96, 10.05], ["Ir", 1.7, 11.7, 1.3], ["Ir", 10.1, 3.35, 8.14], ["Ir", 10.21, 7.14, 11.8], ["Ir", 4.13, 1.98, 4.6], ["Ir", 2.21, 1.52, 1.98], ["Ir", 12.08, 4.94, 12.61], ["Ir", 10.59, 12.37, 1.24], ["Ir", 2.04, 6.16, 9.71], ["Ir", 6.82, 1.43, 4.69], ["Ir", 0.88, 4.74, 4.01], ["Ir", 11.65, 3.09, 4.45], ["Ir", 6.58, 8.91, 3.95], ["Ir", 10.43, 2.1, 2.28], ["Ir", 9.28, 7.46, 5.37], ["Ir", 7.5, 2.62, 7.1], ["Ir", 6.52, 11.53, 5.39], ["Ir", 12.17, 0.52, 5.42], ["Ir", 3.7, 1.33, 10.5], ["Ir", 8.61, 11.52, 7.57], ["Ir", 11.36, 5.48, 5.99], ["Ir", 3.08, 3.91, 11.32], ["Ir", 0.43, 7.28, 3.26], ["Ir", 6.12, 11.68, 10.96], ["Ir", 7.92, 10.15, 12.63], ["Ir", 4.9, 4.07, 7.58], ["Ir", 12.18, 10.18, 0.55], ["Ir", 1.0, 9.98, 7.63], ["Ir", 10.76, 11.74, 3.9], ["Ir", 3.92, 12.48, 6.24], ["Ir", 9.37, 5.93, 9.18], ["Ir", 4.14, 7.39, 4.57], ["Ir", 0.28, 7.62, 6.18], ["Ir", 4.33, 6.33, 11.53], ["Ir", 9.49, 1.15, 4.57], ["Ir", 2.88, 8.71, 9.29], ["Ir", 10.88, 0.94, 11.75], ["Ir", 6.03, 8.15, 12.69], ["Ir", 10.76, 10.74, 9.13], ["Ir", 8.22, 0.43, 2.14], ["Ir", 9.01, 10.17, 5.12], ["Ir", 11.84, 8.33, 8.82], ["Ir", 3.07, 4.79, 5.6], ["Ir", 9.19, 12.71, 9.88], ["Ir", 5.21, 9.44, 8.28], ["Ir", 3.18, 3.83, 3.01], ["Ir", 8.54, 3.66, 10.73], ["Ir", 12.6, 0.77, 2.83], ["Ir", 7.75, 2.97, 2.48], ["Ir", 4.61, 9.8, 5.68], ["Ir", 2.69, 12.37, 3.76], ["Ir", 12.78, 0.06, 10.17], ["Ir", 1.94, 11.02, 10.32], ["Ir", 0.04, 3.21, 1.75], ["Ir", 4.29, 11.96, 8.96], ["Ir", 9.3, 3.8, 5.5], ["Ir", 5.33, 10.7, 0.46], ["Ir", 6.29, 0.28, 7.48], ["Ir", 6.1, 1.46, 12.24], ["Ir", 0.35, 1.01, 0.12], ["Ir", 11.28, 5.53, 2.36], ["Ir", 11.42, 10.91, 6.34], ["Ir", 1.45, 3.57, 9.09], ["Ir", 10.84, 0.64, 7.94], ["Ir", 8.84, 2.3, 0.18], ["Ir", 8.37, 12.69, 12.39], ["Ir", 0.54, 3.79, 6.56], ["Ir", 3.89, 0.18, 0.43], ["Ir", 0.01, 7.85, 11.98], ["Ir", 9.67, 9.1, 7.45], ["Ir", 11.32, 9.11, 4.2], ["Ir", 10.32, 11.08, 11.7], ["Ir", 6.95, 6.16, 7.83], ["Ir", 4.53, 6.65, 8.62], ["Ir", 4.52, 8.72, 2.21], ["Ir", 5.65, 4.69, 1.72], ["Ir", 4.12, 2.81, 0.7], ["Ir", 5.6, 1.37, 2.29], ["Ir", 6.88, 4.79, 4.17], ["Ir", 1.79, 12.61, 7.93], ["Ir", 8.4, 5.64, 2.02], ["Ir", 5.93, 4.06, 11.88], ["Ir", 2.68, 7.99, 0.25], ["Ir", 2.94, 5.26, 0.81], ["Ir", 8.84, 10.59, 2.3], ["Ir", 1.44, 2.18, 4.35], ["Ir", 1.11, 9.92, 3.35], ["Ir", 2.8, 2.18, 6.87]]}, "run_times": ["melting and quenching, on the learned potential PET-MAD-XS, 3 runs (140 atoms): 1,535 to 1,575 s each on 4 vCPUs (AMD EPYC).", "relaxations with the learned potential PET-MAD, and not DFT, 3 runs (140 atoms): 31 to 35 s each on 4 vCPUs (Intel Xeon).", "PBEsol relaxation, in VASP, 7 runs (140 atoms): 326 to 2,851 s each on 32 vCPUs (AMD EPYC, Intel Xeon).", "r²SCAN single point with optical matrix elements, in VASP, 3 runs (140 atoms): 1,367 to 1,720 s each on 32 vCPUs (AMD EPYC, Intel Xeon).", "PBEsol single point with optical matrix elements, in VASP, 3 runs (140 atoms): 904 to 5,844 s each on 32 vCPUs (AMD EPYC, Intel Xeon).", "LDA single point with optical matrix elements, in VASP, 3 runs (140 atoms): 911 to 1,739 s each on 32 vCPUs (AMD EPYC)."]}